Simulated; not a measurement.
{"formula": "HfFeNi4", "space_group": "F-43m", "property": "plasma frequency and Fermi velocity", "method": {"name": "r²SCAN", "program": "The DFT code and BoltzTraP2 26.3.1", "known_error": "In our tests on 28 metals, its plasma frequencies missed the measured ones by 13% in the median and were mostly too high, most of all in the magnets Fe and FeSn, at 1.7 and 2.6 times the measured."}, "notes": ["BoltzTraP2 interpolated the bands from 104 irreducible k-points. The sums over the Fermi surface are at 300 K, without spin–orbit coupling. The plasma frequency is Drude's, unscreened. All electrons are taken to have one mean free path λ, which isn't calculated. Correlations that make electrons heavier are left out.", "These are the figures of the magnetic order that is given, and can change much with that order.", "The remaining notes are on the crystal's structure and ground state.", "r²SCAN puts the magnetic metals Cr, Fe and Co too low in energy beside many of their compounds, so one that has been made can seem unstable, most of all where that element is among its competing phases.", "r²SCAN can give a metal moments that are too large, or that the real one lacks, and can choose the wrong order."], "structure": {"cell": {"a": 6.674}, "sites": [["Hf", "4a", 0, 0, 0], ["Fe", "4c", 0.25, 0.25, 0.25], ["Ni", "16e", 0.624, 0.624, 0.624]], "relaxed_in": "r²SCAN", "starting_structure": "a calculated one from the Alexandria database"}, "values": {"plasma_frequency_eV": 2.87, "rms_fermi_velocity_1e5_m_per_s": 3.11, "resistivity_times_mean_free_path_1e-16_ohm_m2": 22.5, "spin_polarisation_of_current_percent": 70}, "ground_state": {"method": "r²SCAN", "program": "dft", "energy_above_hull_meV_per_atom": 86, "magnetic_order": "ferromagnetic"}, "notes_on_the_results": {"notes": ["The mean plasma frequency is 2.65 eV for the majority spin and 1.12 eV for the minority spin, which add in squares. In these sums the two spins have 0.18 and 0.23 states per eV and atom, with root-mean-square velocities of 4.32 and 1.61 × 10⁵ m/s. With one relaxation time, the current's spin polarisation is 70%, in favour of the majority spin."]}, "run_times": {"this_property": ["r²SCAN single point with band energies, 2 runs (6 atoms, 11×11×11 k-mesh, spin-polarised): 21 s (bands at 45 k-points) and 30 s (bands at 104 k-points) on 4 vCPUs (AMD EPYC).", "r²SCAN single point with band energies (6 atoms, 11×11×11 k-mesh, bands at 320 k-points, spin-polarised): 24 s on 16 vCPUs (AMD EPYC).", "BoltzTraP2, band interpolation and Boltzmann transport, 2 runs (6 atoms, 13 bands): 8 s (104 irreducible k-points) and 10 s (45 irreducible k-points) on 4 vCPUs (AMD EPYC).", "Together these used 11 vCPU-minutes."]}}